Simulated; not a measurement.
{"formula": "PbS", "space_group": "Fm-3m", "property": "a dopant's or impurity's charge states, levels and formation energy", "of": {"defect": "Li on Pb's site"}, "series": ["Guests on Pb's site in PbS (Fm-3m)", "Li on Pb's site in different crystals"], "results": {"r²SCAN+rVV10": {"method": {"name": "r²SCAN+rVV10 supercell at one k-point, searched from several starting structures in PBEsol, corrected for its size, and set against HSE06's band edges, with the energies of the states that are stable or nearly so from a larger supercell of 128 atoms at four k-points", "program": "VASP 6.6.1 for the supercells and the alignment of the band edges, and our DFT code for the host's permittivities, gap in HSE06 and competing phases, with our own scripts for the search, the relaxations and the size correction", "known_error": "As it's run here, 23 levels of single acceptors were 0.20 eV from measured ones on average, or 48% of their mean depth, and mostly too deep. It gave no value for 1 more, which may be the harder ones. For impurities of all sorts it missed our pass mark in Ge, since it lacked over a fifth of the levels and it often mistook the change from one guest to another: 29 levels were 24% of the gap off on average, and mostly too high. The tests of the method as it's run here weren't blind: the calculation, and our rules for which values count, were refined after results on those cases had been seen, though nothing was fitted to them. With earlier builds and no larger supercell, a blind test missed our pass mark on 15 acceptors, whose depths were 0.20 eV from measured ones on average (75% of the mean depth), and mostly too large. Formation energies were checked only for 8 interstitial 3d metals in Si, and were 0.43 eV (16%) from measured ones on average, and mostly too low.", "formation_energies": "They are VASP's, all lowered by 0.01 eV, which is our DFT code's difference from it on single points at a charge of −1, each with its own elements. That is because VASP's PAW files here are lighter."}, "values": {"host_band_gap_in_HSE06_eV": 0.8, "stable_charges": [0, -1], "transition_levels": [{"charges": "0/-1", "rests_on": "a hydrogen-like model with r²SCAN's band mass", "above_valence_band_eV": 0.0, "below_conduction_band_eV": 0.8, "kind": "shallow acceptor"}], "formation_energy_with_fermi_level_at_valence_band_top_eV": {"0": 0.31, "-1": 0.32}, "formation_energy_with_fermi_level_in_mid_gap_eV": -0.09, "growth_for_these_energies": {"favours_the_defect": "most", "chemical_potentials_from_elements_at_0_K_eV": {"Li": -2.27, "Pb": -1.34}, "in_equilibrium_with": ["elemental S", "solid Li₂S from the Materials Project"]}}, "bader_charges": {"method": "Bader's partition of r²SCAN+rVV10's density in our DFT code, on VASP's structures and spins, in units of e. They are usually much smaller than formal charges.", "by_the_cell's_charge": {"−1": {"guest": 0.91, "atom_that_it_replaces": 1.06, "nearest_neighbours": [{"element": "S", "count": 3, "mean_charge": -1.15, "in_the_perfect_crystal": -1.06}]}}}, "second_code": {"method": "Our DFT code repeated the stable states in r²SCAN+rVV10 as single points on VASP's structures and spins, with its own PAW files and its own energies of the elements. It then searched each for a lower electronic state, with the spin free and the atoms held. The structures, the band edges, any change in a larger supercell and any hydrogen-like estimate are taken from the first calculation, so those aren't checked.", "formation_energy_from_the_elements_in_mid_gap": {"VASP_eV": -1.0, "dft_eV": -1.02, "difference_as_percent": -1.5}, "search_by_charge": {"−1": "It found no state more than 0.05 eV lower."}}}, "HSE06": {"method": {"name": "HSE06 supercell at one k-point, with the atoms relaxed from where r²SCAN+rVV10 left them after a search in PBEsol, and corrected for its size, with r²SCAN+rVV10's changes of energy in a larger supercell of 128 atoms at four k-points", "program": "Our DFT code, after the semilocal runs in VASP 6.6.1, with our own scripts for the search, the relaxations and the size correction", "known_error": "As it's run here, 22 levels of single acceptors were 0.12 eV from measured ones on average, or 29% of their mean depth. It gave no value for 2 more, which may be the harder ones. For impurities of all sorts it missed our pass mark in Ge, since it lacked over a fifth of the levels and it often mistook the change from one guest to another: 30 levels were 24% of the gap off on average, and mostly too high. The tests of the method as it's run here weren't blind: the calculation, and our rules for which values count, were refined after results on those cases had been seen, though nothing was fitted to them."}, "values": {"host_band_gap_eV": 0.8, "stable_charges": [0, -1], "transition_levels": [{"charges": "0/-1", "rests_on": "a hydrogen-like model with r²SCAN's band mass", "above_valence_band_eV": 0.0, "below_conduction_band_eV": 0.8, "kind": "shallow acceptor"}]}}, "DD-RSH-CAM": {"method": {"name": "DD-RSH-CAM supercell at one k-point, with the atoms relaxed from where r²SCAN+rVV10 left them after a search in PBEsol, and corrected for its size, with r²SCAN+rVV10's changes of energy in a larger supercell of 128 atoms at four k-points", "program": "Our DFT code, after the semilocal runs in VASP 6.6.1, with our own scripts for the search, the relaxations and the size correction", "known_error": "As it's run here, 20 levels of single acceptors were 0.53 eV from measured ones on average, or 122% of their mean depth, and mostly too deep. We count that as a miss. It gave no value for 4 more, which may be the harder ones. For impurities of all sorts it missed our pass mark in Ge, since it lacked over a fifth of the levels and it often mistook the change from one guest to another: 30 levels were 23% of the gap off on average, and mostly too high. The tests of the method as it's run here weren't blind: the calculation, and our rules for which values count, were refined after results on those cases had been seen, though nothing was fitted to them."}, "values": {"host_band_gap_eV": 0.59, "stable_charges": [0, -1], "transition_levels": [{"charges": "0/-1", "rests_on": "a hydrogen-like model with r²SCAN's band mass", "above_valence_band_eV": 0.0, "below_conduction_band_eV": 0.59, "kind": "shallow acceptor"}]}}}, "agreement": "The functionals r²SCAN+rVV10, HSE06 and DD-RSH-CAM agree that this defect can turn negative (an acceptor level), and that it is stable at a charge of 0 and −1. A level counts here however deep it is, and needn't dope the crystal. The one level that can be compared is (0/−1): r²SCAN+rVV10, HSE06 and DD-RSH-CAM make it shallow by the same hydrogen-like model, and differ by under 1% of the gap. These results aren't independent: the hybrids start from r²SCAN+rVV10's structures and spins, or from each other's, and try no other charge, and r²SCAN+rVV10 takes HSE06's band edges.", "formation_energy_from_the_elements_in_mid_gap": {"about": "The guest comes from its element at 0 K, and any atom that it replaces returns to its own, so no compound limits their chemical potentials. The Fermi level is in the middle of HSE06's gap, and each method has its own lowest charge there. The elements have r²SCAN's structures and magnetic orders in each method, but for weak moments and moves worth under 0.05 eV, and any change that r²SCAN found in a larger supercell is added in each. Unless it's noted otherwise, the r²SCAN and rev-vdW-DF2 values are VASP's, shifted by our DFT code's difference from it on single points in r²SCAN. The HSE06 value comes from the same code and supercells as its levels, with no dispersion forces. The rev-vdW-DF2 value comes from single points in VASP on r²SCAN's structures and spins, at each charge within 0.5 eV of the lowest in r²SCAN. HSE06's and rev-vdW-DF2's formation energies haven't been checked against measurements.", "r²SCAN+rVV10": {"program": "VASP, shifted towards our DFT code", "charge": -1, "energy_eV": -1.02}, "HSE06": {"program": "our DFT code", "charge": -1, "energy_eV": -1.15, "by_charge_with_fermi_level_at_valence_band_top_eV": {"−1": -0.75}}, "rev-vdW-DF2": {"program": "VASP, shifted towards our DFT code", "charge": -1, "energy_eV": -1.07}, "agreement": {"on_the_sign": "they agree", "spread_eV": 0.13, "spread_as_percent_of_the_mean_size": 12}}, "explaining_quantities": {"about": "These are for the first supercell, and the charges that came out stable, except those whose energy is only an estimate. Each functional relaxes from the last one's structure, and stops once it's predicted to gain under 8 meV more (16 in r²SCAN, after its first step), so distances may be a few hundredths of an Å off its own minimum, or still the last one's. One k-point can split bonds that should be equal, by as much as 6% for a soft centre in a narrow gap, and so a splitting of that size doesn't show a real distortion. A guest's move off its site may be false too. Orbitals are Kohn–Sham ones at the supercell's one k-point, which misses the band edges, and count from that functional's own valence-band top with no correction for the cell's charge, so they aren't transition levels. The nearest atoms needn't all be bonded.", "host_band_edges_on_r²SCAN+rVV10's_structure_with_the_mean_potentials_aligned": {"r²SCAN+rVV10": {"valence_band_top_eV": 0.0, "conduction_band_bottom_eV": 0.6}, "HSE06": {"valence_band_top_eV": -0.15, "conduction_band_bottom_eV": 0.66}}, "host_static_permittivity_in_r²SCAN_principal_values": [217.1, 217.1, 217.1], "r²SCAN+rVV10": {"moments_and_shares": "within VASP's atomic spheres", "nearest_atoms_of_the_replaced_atom_Å": {"S": [2.97, 2.97, 2.97, 2.97, 2.97, 2.97]}, "by_charge": {"-1": {"nearest_atoms_Å": {"S": [2.56, 2.58, 2.58, 3.3, 3.3, 3.34]}, "guest_off_its_site_Å": 0.51, "largest_move_of_a_host_atom_Å": 0.14, "the_cell's_moment_μB": 0, "highest_filled_orbital": {"eV": -0.35, "percent_on_the_guest": 0}, "lowest_empty_orbital": {"eV": 0.96, "percent_on_the_guest": 0}}}}, "HSE06": {"moments_and_shares": "Hirshfeld's and Voronoi's, in our DFT code", "nearest_atoms_of_the_replaced_atom_Å": {"S": [2.97, 2.97, 2.97, 2.97, 2.97, 2.97]}, "by_charge": {"-1": {"nearest_atoms_Å": {"S": [2.56, 2.59, 2.59, 3.33, 3.33, 3.36]}, "guest_off_its_site_Å": 0.51, "largest_move_of_a_host_atom_Å": 0.14, "the_cell's_moment_μB": 0, "highest_filled_orbital": {"eV": -0.41, "percent_on_the_guest": 0}, "lowest_empty_orbital": {"eV": 1.19, "percent_on_the_guest": 0}}}}, "DD-RSH-CAM": {"moments_and_shares": "Hirshfeld's and Voronoi's, in our DFT code", "nearest_atoms_of_the_replaced_atom_Å": {"S": [2.97, 2.97, 2.97, 2.97, 2.97, 2.97]}, "by_charge": {"-1": {"nearest_atoms_Å": {"S": [2.56, 2.58, 2.58, 3.32, 3.32, 3.36]}, "guest_off_its_site_Å": 0.5, "largest_move_of_a_host_atom_Å": 0.15, "the_cell's_moment_μB": 0, "highest_filled_orbital": {"eV": -0.44, "percent_on_the_guest": 0}, "lowest_empty_orbital": {"eV": 0.99, "percent_on_the_guest": 0}}}}}, "structure": {"host": {"relaxed_in": "r²SCAN+rVV10", "relaxed_by": "our DFT code", "cell": {"a": 5.942}, "sites": [["Pb", "4a", 0, 0, 0], ["S", "4b", 0.5, 0.5, 0.5]], "starting_structure": "a measured one from the Crystallography Open Database"}, "defect_in_r²SCAN+rVV10": {"supercell_vectors_Å": [[8.913, 0.0, -8.913], [0.0, 8.913, -8.913], [8.913, 8.913, 0.0]], "the_16_nearest_atoms_from_the_guest_by_charge_Å": {"-1": [["S", -0.28, 2.53, -0.28], ["S", -0.29, -0.29, 2.55], ["S", 2.55, -0.3, -0.29], ["S", -3.28, -0.31, -0.29], ["S", -0.29, -0.3, -3.28], ["S", -0.29, -3.32, -0.29], ["Pb", -0.28, 2.65, 2.66], ["Pb", 2.66, 2.65, -0.29], ["Pb", 2.68, -0.3, 2.68], ["Pb", -3.2, -0.3, 2.65], ["Pb", 2.65, -0.3, -3.2], ["Pb", -0.28, 2.63, -3.22], ["Pb", -3.21, 2.63, -0.28], ["Pb", -0.29, -3.23, 2.64], ["Pb", 2.64, -3.23, -0.29], ["Pb", -3.2, -0.3, -3.2]]}}}, "notes": {"on all the methods": ["Charges from +1 to −1 were calculated, in a supercell of 54 atoms whose images lie 12.6 Å apart. There, at one mean-value k-point, away from Γ, VASP relaxed 15 defect structures with PBEsol, and then, with r²SCAN+rVV10, the best at each charge that the defect held. A relaxation stops, often at its first step in the second functional, once it is predicted to gain under 4 meV more in the first or 8 meV in the second (16 after its first step), and that gain is counted. One that runs out of steps may have up to 50 meV left. The size correction (after Kumagai and Oba) uses a static permittivity of over 200. Of the structures in PBEsol, 4 began from random distortions, at a charge of −1. Where PBEsol left other forms near the best there, the lowest few were relaxed in r²SCAN+rVV10 too. That stage found no clearly lower state that is counted. Since the first supercell's size can decide between close structures, two more of them, at a charge of −1, were relaxed in r²SCAN+rVV10 in a larger one too. No clearly lower state came of that.", "Only the nearest neighbours are listed, so longer bonds may be left out.", "Every value leaves out spin–orbit coupling, which in r²SCAN+rVV10 narrows the host's gap by 0.48 eV (82%).", "The host was relaxed with its symmetry kept. On a coarser k-mesh that both codes took, VASP's gap with the supercell's PAW files differs from our DFT code's in HSE06 by +0.011 eV (+1.4%), and in DD-RSH-CAM by +0.051 eV (+8.7%). The conduction-band bottom is set by our DFT code's gap, so depths below it from VASP's cells would change by as much against VASP's own.", "DD-RSH-CAM's share of exact exchange comes from the electronic permittivity in r²SCAN, and wasn't made self-consistent. Fitted to the screening in the random-phase approximation on r²SCAN's bands, its inverse range is 1.22 Å⁻¹.", "Spin–orbit coupling closes the host's gap in r²SCAN, or nearly does, and may invert its bands, so that gap's change may understate how far the edges move.", "The search can still miss a lower structure. In 91 settled defects of a random sample, twelve further random starting structures at each charge that they held lowered the least energy at some Fermi level by over 0.1 eV in 11, in r²SCAN's first supercell. The median of those falls was 0.4 eV (17% of the gap), and the largest 1.9 eV. Counting unstable charges too, 27 of 424 states fell by over 0.1 eV. This record's values include no such further random structures.", "To scale any error here, 0.1 eV is 12% of this crystal's gap in HSE06. The tests and other runs of ours that the methods' notes cite mostly used earlier builds of the programs."], "on r²SCAN+rVV10": ["Aligned by the mean electrostatic potential, HSE06's valence-band top lies 0.15 eV below r²SCAN+rVV10's, and its conduction-band bottom 0.06 eV above r²SCAN+rVV10's, whose gap is 0.60 eV with the supercell's settings. Unless it is said below, a deep level stays put while those edges move, so its depth changes by that edge's shift.", "With r²SCAN+rVV10, VASP also relaxed the states that are stable or nearly so in a larger supercell, of 128 atoms whose images lie 16.8 Å apart, and corrected them likewise. That changed their energies by +0.08 eV at −1. In that cell they and the perfect crystal were last relaxed with four k-points in place of one, which by itself changed their energies by up to 0.02 eV. The results include those changes, while the structures are the first cell's. Any other charge takes the change of the nearest one that was repeated. Counting from the valence-band top, the first cell alone gave (0/−1) shallow, under 0.01 eV from the valence-band top by a hydrogen-like model.", "The level (0/−1) is shallow: no deeper state of its hole was found by a search that began in PBEsol, and a hydrogen-like model with a calculated band mass of 0.16 free-electron masses binds it by under 0.01 eV.", "At a charge of −1, it has 3 S at 2.57 Å, where Pb had 6 S at 2.97 Å (of which 3 S are now 3.30 to 3.34 Å away), and lies 0.5 Å off the site.", "With the Fermi level at the valence-band top, the formation energy is 1.39 eV at a charge of +1. By these runs that charge is never stable, and in a larger cell the defect may not keep it.", "With the Fermi level less than 0.49 eV below the conduction-band bottom its energy is below zero, so it would form until it had pushed the Fermi level back.", "The chemical potentials rest on energies at 0 K in r²SCAN+rVV10, by our DFT code, of the elements, the host and any competing phases, each relaxed within its symmetry and searched for lower magnetic states in small cells. Those phases were picked from lists of known and predicted crystals by earlier calculations and learned potentials' estimates, so one may have been missed. Unmeasured cells that seem to be only the host with a little of the guest weren't counted."], "on HSE06": ["Our DFT code then relaxed the perfect cell and three of the defect's structures in HSE06, on the same lattice but without dispersion forces. The perfect cell's atoms hardly moved. The valence-band top is the perfect cell's highest level, moved by HSE06's step from its k-point to the true top, and the gap of 0.8 eV is HSE06's by our DFT code.", "At each structure's end our DFT code searched for a lower electronic state, with the net spin free. The atoms were held in that search, so it can miss a state that is lower only once they have moved. For the states that count it found none more than 0.03 eV lower.", "With r²SCAN+rVV10, VASP also relaxed the states that are stable or nearly so in a larger supercell, of 128 atoms whose images lie 16.8 Å apart, and corrected them likewise. That changed their energies by +0.08 eV at −1. In that cell they and the perfect crystal were last relaxed with four k-points in place of one, which by itself changed their energies by up to 0.02 eV. HSE06 wasn't run in that cell, and its energies at those charges are given the same changes. Any other charge takes the change of the nearest one that was repeated.", "As the Fermi level rises through the gap, the defect's charge goes from 0 to −1. (0/−1) is shallow: no deeper state of its hole was found, and a hydrogen-like model with a calculated band mass of 0.16 free-electron masses binds it by under 0.01 eV. No positive state was found to be stable in the gap (though the crossing (+1/−1) lies only 0.44 eV inside the valence band).", "Counting from the valence-band top, the study from r²SCAN+rVV10's energies, in the same gap, has (0/−1) shallow, under 0.01 eV from the valence-band top by a hydrogen-like model.", "At a charge of −1, it has 3 S at 2.58 Å, where Pb had 6 S at 2.97 Å (of which 3 S are now 3.33 to 3.36 Å away), and lies 0.5 Å off the site.", "In HSE06 some of the charge is in a band at a charge of 0, so that state is left out.", "The defect's own relaxation in HSE06 gained 0.04 eV at +1 and 0.01 eV at −1.", "These further numbers aren't settled. A state at a charge of 0 isn't counted, since some of the charge is in a band. If it is counted, then by HSE06's own states, at +1, 0 and −1, (0/−1) lies 0.28 eV inside the valence band. The energy of so spread a hole depends on the cell. At its one k-point, the perfect crystal's highest filled level lies 0.40 eV below the valence-band top, and the hole gains up to 0.09 eV by exchange with itself.", "A shallow level's depth isn't the hybrid's own, since the model takes the mass and permittivity that the study in r²SCAN used."], "on DD-RSH-CAM": ["Our DFT code then relaxed the perfect cell and three of the defect's structures in DD-RSH-CAM, on the same lattice but without dispersion forces. The perfect cell's atoms hardly moved. The valence-band top is the perfect cell's highest level, moved by DD-RSH-CAM's step from its k-point to the true top, and the gap of 0.6 eV is DD-RSH-CAM's by our DFT code. DD-RSH-CAM's share of exact exchange falls from 100% at short range to 7% at long range, which is the inverse of the crystal's electronic permittivity, and is half way between at 0.4 Å.", "At each structure's end our DFT code searched for a lower electronic state, with the net spin free. The atoms were held in that search, so it can miss a state that is lower only once they have moved. For the states that count it found none more than 0.03 eV lower.", "With r²SCAN+rVV10, VASP also relaxed the states that are stable or nearly so in a larger supercell, of 128 atoms whose images lie 16.8 Å apart, and corrected them likewise. That changed their energies by +0.08 eV at −1. In that cell they and the perfect crystal were last relaxed with four k-points in place of one, which by itself changed their energies by up to 0.02 eV. DD-RSH-CAM wasn't run in that cell, and its energies at those charges are given the same changes. Any other charge takes the change of the nearest one that was repeated.", "As the Fermi level rises through the gap, the defect's charge goes from 0 to −1. (0/−1) is shallow: no deeper state of its hole was found, and a hydrogen-like model with a calculated band mass of 0.16 free-electron masses binds it by under 0.01 eV. No positive state was found to be stable in the gap.", "Counting from the valence-band top, the study from r²SCAN+rVV10's energies, in HSE06's gap of 0.8 eV, has (0/−1) shallow, under 0.01 eV from the valence-band top by a hydrogen-like model.", "At a charge of −1, it has 3 S at 2.57 Å, where Pb had 6 S at 2.97 Å (of which 3 S are now 3.32 to 3.36 Å away), and lies 0.5 Å off the site.", "In DD-RSH-CAM some of the charge is in a band at a charge of 0, so that state is left out.", "The defect's own relaxation in DD-RSH-CAM gained 0.02 eV at +1 and 0.01 eV at −1.", "These further numbers aren't settled. A state at a charge of 0 isn't counted, since some of the charge is in a band. If it is counted, then by DD-RSH-CAM's own states, at +1, 0 and −1, (0/−1) lies 0.29 eV inside the valence band. The energy of so spread a hole depends on the cell. At its one k-point, the perfect crystal's highest filled level lies 0.43 eV below the valence-band top, and the hole gains up to 0.12 eV by exchange with itself.", "A shallow level's depth isn't the hybrid's own, since the model takes the mass and permittivity that the study in r²SCAN used."]}, "run_times": ["HSE06 single point, with a search for lower states, in our DFT code (54 atoms): 236 s on 8 vCPUs (AMD EPYC).", "HSE06 relaxation, with a search for lower states, in our DFT code, 4 runs (54 atoms): 85 to 399 s each on 8 vCPUs (AMD EPYC).", "HSE06 band edges of the host in our DFT code (2 atoms): 5 s on 16 vCPUs (AMD EPYC).", "DD-RSH-CAM single point, with a search for lower states, in our DFT code (54 atoms): 211 s on 8 vCPUs (AMD EPYC).", "DD-RSH-CAM relaxation, with a search for lower states, in our DFT code, 4 runs (54 atoms): 161 to 675 s each on 8 vCPUs (AMD EPYC, Intel Xeon).", "DD-RSH-CAM band edges of the host in our DFT code (2 atoms): 6 s on 16 vCPUs (AMD EPYC).", "HSE06 single point of a reference in our DFT code, 2 runs (1 atoms): 7 to 15 s each on 8 vCPUs (AMD EPYC).", "r²SCAN+rVV10 single point, with a search for lower states, in our DFT code, 2 runs (54 atoms): 29 to 36 s each on 8 vCPUs (AMD EPYC).", "r²SCAN+rVV10 single point of a reference in our DFT code, 2 runs (1 atoms): 2 to 7 s each on 8 vCPUs (AMD EPYC, Intel Xeon)."]}